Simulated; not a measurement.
{"formula": "K2NpCl6", "space_group": "C2/m", "property": "relaxed structure and formation energy", "method": {"name": "r²SCAN+rVV10", "program": "dft", "known_error": "On compounds of Pa to Cm in our tests, with or without rVV10, it missed over 50 measured formation enthalpies by 0.07 to 0.08 eV per atom and 147 volumes by 2.2% on average."}, "notes": ["A learned potential took the relaxation's first steps, and DFT finished it. No distortion of lower symmetry was looked for, except any that an order of spins or orbitals brings, so the crystal may be unstable against one.", "The values with spin–orbit coupling rest on a further run, with no atom moved and the spins started along c. All the others leave it out. With Pa to Cm we haven't tested the coupling's effect on the formation energy against measurement, and it can differ much between functionals and between programs.", "The hull is built from a list of measured and predicted phases of these elements, in the same method. Most of those were relaxed by a learned potential and then loosely by DFT, which in a few left the potential's cell as it was.", "In our tests the cohesive energies of Th to Cm missed by up to 1 eV per atom.", "A label such as Cl1 counts that element's sites, in the structure's order.", "The formation energy is relative to bcc K, α-Np and Cl₂ molecules.", "A partly filled 5f shell has several states in r²SCAN, and a calculation can end in one that is up to 0.1 eV per atom above the lowest, with another gap and another ranking of the magnetic orders.", "The moments on neptunium are the spins alone, without the orbital moment, which opposes the spin and is usually as large or larger. The real moments on neptunium, and their order, may be quite different, or they may vanish.", "Neptunium has no stable isotope, so this crystal is radioactive.", "With spin–orbit coupling a gap in r²SCAN+rVV10 is usually too narrow, so it needn't be nearer the real one than the gap without.", "r²SCAN+rVV10 can choose the wrong magnetic order, or give one to a crystal that really has none."], "caution": "Some of these results are doubtful; see the notes after them.", "structure": {"cell": {"a": 12.426, "b": 7.14, "c": 7.356, "beta": 125.7}, "sites": [["K", "4i", 0.242, 0, 0.7301], ["Np", "2a", 0, 0, 0], ["Cl", "4i", 0.2498, 0, 0.161], ["Cl", "8j", 0.0465, 0.2533, 0.2921]], "relaxed_in": "r²SCAN+rVV10", "before_relaxation": {"source": "a guess, made by putting other elements into another crystal's structure, and relaxing or resizing it with learned potentials", "space_group": "C2/m", "cell": {"a": 12.859, "b": 7.424, "c": 7.452, "beta": 125.24}, "sites": [["K", "4i", 0.2475, 0, 0.7249], ["Np", "2a", 0, 0, 0], ["Cl", "4i", 0.2371, 0, 0.1314], ["Cl", "8j", 0.0567, 0.2446, 0.2952]]}}, "values": {"formation_energy_eV_per_atom": -2.294, "energy_above_hull_meV_per_atom": 12, "cohesive_energy_eV_per_atom": 3.92, "band_gap_eV": 1.77, "gap_is_direct": false, "least_direct_gap_eV": 1.79, "density_g_per_cm3": 3.31, "volume_Å3_per_atom": 29.44, "magnetic_order": "ferromagnetic", "kind_of_order_is_decided_in_this_method": false, "net_moment_μB_per_formula_unit": 3.0, "formation_energy_with_spin_orbit_eV_per_atom": -2.292, "band_gap_with_spin_orbit_eV": 1.66, "dimensions_of_bonding": 3, "is_polar": false, "nearest_neighbours_Å": {"Np–Cl": 2.6, "K–Cl": 3.11}, "neighbours": {"K": "11 Cl (5 at 3.11 to 3.25 and 6 at 3.65 to 4.03 Å) [1 more Cl at 4.24 Å]", "Np": "6 Cl at 2.60 Å [NpCl₆ octahedron]", "Cl1": "1 Np at 2.60 Å and 3 K (1 at 3.11 and 2 at 3.65 Å)", "Cl2": "1 Np at 2.60 Å and 4 K (2 at 3.23 to 3.25 and 2 at 3.93 to 4.03 Å)"}, "lowest_mixture_of_other_formulas": [{"formula": "NpCl4", "space_group": "I4_1/a", "share_of_atoms": 0.556, "formation_energy_eV_per_atom": -2.186, "structure_is_by_analogy": true}, {"formula": "KCl", "space_group": "Fm-3m", "share_of_atoms": 0.444, "formation_energy_eV_per_atom": -2.288, "structure_is_from": "the Materials Project"}], "energy_above_that_mixture_meV_per_atom": -63}, "notes_on_the_results": {"notes": ["The crystal lies 12 meV per atom above another structure of this formula, one from Alexandria in space group P2_1/c. That structure has a formation energy of −2.307 eV per atom and 29.7 Å³ per atom, and is listed with 18 atoms in its primitive cell. On its own mesh of k-points, that structure's gap is 1.8 eV in r²SCAN+rVV10 (a full calculation may find another magnetic order, and a gap that differs by about 1 eV).", "The NpCl₄ in the mixture lies 5 meV per atom below a measured form, which is in space group I4_1/amd (COD 4031207).", "The magnetic order is undecided, since the lowest states are too close to rank with confidence. The spins lie 7.1 Å or more apart and hardly couple, so they would be paramagnetic at all but the lowest temperatures.", "The gap depends on the order: in r²SCAN+rVV10 and on the same k-points, another state, with opposed spins and no net moment, has a gap that is 0.09 eV wider.", "The band gap is indirect, from the zone-boundary point k = (1, 0, −0.5) to the zone-boundary point k = (0, 0, 0.5). Both edges of the gap belong to the majority spin. The least direct gap within one spin lies at the zone-boundary point k = (0, 0, 0.5). r²SCAN puts the filled 5f levels of neptunium too high and the empty ones too low, so the real gap may be much wider than r²SCAN's, as it was by 1.5 to 2 eV in our tests of three dioxides. Here k is in the reciprocal axes of the conventional cell."]}, "run_times": {"relaxation_and_ground_state": ["The learned potential PET-OMat, first guess at the structure, which DFT may not use (9 atoms): 11 s on 4 vCPUs (Intel Xeon).", "r²SCAN+rVV10 single point, 9 runs: from 21 s (9 atoms, 3×3×3 k-mesh, light settings) to 60 s (18 atoms, 15 k-points, spin-polarised, light settings) on 4 vCPUs, summing to 5.2 min.", "r²SCAN+rVV10 single point, 6 runs (spin-polarised): from 10 s (18 atoms, 18 k-points, light settings) to 75 s (18 atoms, 90 k-points) on 16 vCPUs, summing to 3.2 min.", "r²SCAN+rVV10 relaxation, 2 runs (9 atoms, spin-polarised): 17 s (45 k-points, 2 steps) and 93 s (3×3×3 k-mesh, 7 steps) on 16 vCPUs.", "r²SCAN+rVV10 single point with band energies, 3 runs (9 atoms, 180 k-points, spin-polarised): from 19 s (bands at 32 k-points) to 43 s (bands at 79 k-points) on 16 vCPUs, summing to 82 s.", "r²SCAN+rVV10 single point with band energies (9 atoms, 3×3×3 k-mesh, bands at 14 k-points, spin-polarised): 70 s on 4 vCPUs (Intel Xeon).", "r²SCAN+rVV10+SOC single point with band energies, 2 runs (9 atoms, 3×3×3 k-mesh): 66 s (bands at 14 k-points) and 3.9 min (with a search for the band edges over many further k-points) on 16 vCPUs (Intel Xeon).", "Together these used 3.5 vCPU-hours."]}}